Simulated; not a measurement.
{"formula": "CsSnF3", "space_group": "Pnma", "property": "Seebeck coefficient against doping and temperature", "of": {"carriers": "electrons"}, "method": {"name": "Boltzmann equation at a constant relaxation time, on r²SCAN's bands with spin–orbit coupling", "program": "The DFT code and BoltzTraP2 26.3.1", "known_error": "In our only tests with gaps over 1 eV in r²SCAN, on three oxides and TiCoSb, whose gaps reach 2.2 eV, it fell short of all 14 measured coefficients, typically by a third. Our checks add no k-points between the lines that a note describes, so a value can occasionally be off by several times what they show, above all where many bands cross near an edge, as in a supercell."}, "notes": ["Each mass is that of one parabolic band with as many electrons and the same conductivity or Seebeck coefficient.", "The values without an axis are for grains of all orientations side by side.", "While one sign of carrier conducts, the coefficient depends on how the relaxation time changes with energy, and not on its length. The second set of values has scattering in proportion to the density of states, which in doped crystals missed measurements by more, nearly always falling short, and sometimes had the wrong sign.", "The highest power factor is sought among the dopings of 10¹⁷ to 10²¹ per cm³ that give the coefficient the carriers' own sign, and leave the Fermi level within 0.5 eV of the gap.", "Doping only moves the Fermi level in the static crystal's bands, which is crude at 10²¹ per cm³. Phonon drag and polarons are left out, and whether the crystal can be so doped or so heated isn't calculated.", "The remaining notes are on the crystal's structure and ground state.", "The gap of a halide in r²SCAN is typically 25 to 35% too narrow, by our tests."], "values": {"net_doping_per_cm3": [1e+18, 1e+19, 1e+20, 1e+21], "seebeck_coefficient_microvolt_per_K": {"300 K": [-623, -425, -233, -82], "600 K": [-711, -513, -316, -133], "900 K": [-753, -554, -356, -163]}, "seebeck_coefficient_with_scattering_by_density_of_states_microvolt_per_K": {"300 K": [-575, -377, -188, -52], "600 K": [-664, -466, -270, -102], "900 K": [-714, -516, -319, -135]}, "seebeck_coefficient_by_axis_microvolt_per_K": {"a": {"300 K": [-614, -416, -222, -72], "600 K": [-696, -498, -302, -120], "900 K": [-736, -538, -340, -147]}, "b": {"300 K": [-613, -415, -220, -58], "600 K": [-688, -490, -293, -114], "900 K": [-738, -540, -343, -158]}, "c": {"300 K": [-734, -538, -358, -131], "600 K": [-793, -594, -393, -171], "900 K": [-797, -599, -398, -186]}}, "conductivity_over_relaxation_time_1e18_per_ohm_m_s": {"300 K": [0.017, 0.17, 1.7, 16], "600 K": [0.016, 0.16, 1.6, 15], "900 K": [0.014, 0.14, 1.4, 13]}, "conductivity_over_relaxation_time_by_axis_1e18_per_ohm_m_s": {"a": {"300 K": [0.02, 0.2, 1.9, 16], "600 K": [0.017, 0.17, 1.7, 14], "900 K": [0.014, 0.14, 1.4, 12]}, "b": {"300 K": [0.026, 0.26, 2.6, 19], "600 K": [0.021, 0.21, 2.1, 17], "900 K": [0.018, 0.18, 1.7, 15]}, "c": {"300 K": [0.0041, 0.041, 0.45, 12], "600 K": [0.009, 0.09, 0.95, 13], "900 K": [0.011, 0.11, 1.1, 13]}}, "fermi_level_above_the_conduction_band_bottom_eV": {"300 K": [-0.12, -0.06, 0.0, 0.12], "600 K": [-0.3, -0.18, -0.06, 0.1], "900 K": [-0.5, -0.32, -0.14, 0.07]}, "conductivity_mass_in_electron_masses": {"300 K": [1.7, 1.7, 1.7, 1.8], "600 K": [1.8, 1.8, 1.8, 1.9], "900 K": [2.0, 2.0, 2.0, 2.1]}, "seebeck_mass_in_electron_masses": {"300 K": [2.7, 2.7, 2.7, 2.9], "600 K": [2.7, 2.7, 2.7, 2.6], "900 K": [2.5, 2.5, 2.5, 2.3]}, "highest_power_factor_over_relaxation_time_1e10_W_per_m_K2_s": {"300 K": 11, "600 K": 27, "900 K": 36}, "doping_at_that_power_factor_per_cm3": {"300 K": 4e+20, "600 K": 7e+20, "900 K": 9e+20}, "seebeck_coefficient_at_that_power_factor_microvolt_per_K": {"300 K": -128, "600 K": -158, "900 K": -176}, "gap_of_these_bands_eV": 4.1}, "structure": {"cell": {"a": 6.824, "b": 4.467, "c": 14.676}, "sites": [["Cs", "4c", 0.0408, 0.25, 0.1453], ["Sn", "4c", 0.451, 0.25, 0.8873], ["F", "4c", 0.0965, 0.25, 0.3663], ["F", "4c", 0.1879, 0.25, 0.9522], ["F", "4c", 0.2936, 0.25, 0.7688]], "relaxed_in": "r²SCAN", "starting_structure": "a measured one from the Crystallography Open Database"}, "ground_state": {"method": "r²SCAN", "program": "dft", "energy_above_hull_meV_per_atom": 10, "magnetic_order": "none"}, "notes_on_the_results": {"notes": ["The bands have a gap of 4.10 eV, against a gap of 4.12 eV without spin–orbit coupling.", "The sums count the calculated bands' states within 1.2 eV of the band edges, with BoltzTraP2's limit on the Fermi function's argument (fd._FD_XMAX) set to 60. For the second set, our script finds the mean squared velocity at each energy in bins of 0.005 meV, on up to eight randomly shifted k-meshes.", "BoltzTraP2 interpolated the bands from 1,217 k-points that symmetry leaves distinct, and misses further points near the edges by about 1 meV. The crystal's lattice planes lie up to 14.7 Å apart, so each k-point near a band edge was put on a line of 16 across the zone, at right angles to those planes. As a check, the sums were repeated with lines of half as many, and with a Fourier series that is smoother from one line to the next, each time with other random shifts. That changes the given tables of Seebeck coefficients and conductivities by 2% or less, with a coefficient's size taken as at least 86 μV/K and at most 500.", "The remaining notes are on the crystal's structure and ground state.", "The crystal's relaxation began in space group P2_1/c with 20 atoms in the primitive cell, and ended within 0.03 Å of the higher symmetry of space group Pnma."]}, "run_times": {"this_property": ["r²SCAN+SOC single point with band energies, 3 runs (20 atoms, 24 k-points): from 48 s (bands at 30 k-points) to 2.2 min (bands at 174 k-points) on 16 vCPUs, summing to 4.7 min.", "r²SCAN+SOC single point with band energies, 5 runs (20 atoms, 24 k-points): from 3.8 min to 5.0 min (both of those: bands at 182 k-points) on 16 vCPUs (Intel Xeon), summing to 21 min.", "BoltzTraP2, band interpolation and Boltzmann transport, 3 runs (20 atoms, 8 bands): from 8 s (613 irreducible k-points) to 28 s (1,217 irreducible k-points) on 4 vCPUs (AMD EPYC), summing to 58 s.", "Together these used 7.0 vCPU-hours."]}}